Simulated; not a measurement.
{"formula": "YBiO4", "space_group": "I4_1/a", "property": "Seebeck coefficient against doping and temperature", "of": {"carriers": "electrons"}, "method": {"name": "Boltzmann equation at a constant relaxation time, on r²SCAN's bands with spin–orbit coupling", "program": "The DFT code and BoltzTraP2 26.3.1", "known_error": "In our only tests with gaps over 1 eV in r²SCAN, on three oxides and TiCoSb, whose gaps reach 2.2 eV, it fell short of all 14 measured coefficients, typically by a third."}, "notes": ["BoltzTraP2 interpolated the bands from 161 k-points that symmetry leaves distinct, and misses further points near the edges by about 2 meV.", "Each mass is that of one parabolic band with as many electrons and the same conductivity or Seebeck coefficient.", "The values without an axis are for grains of all orientations side by side.", "While one sign of carrier conducts, the coefficient depends on how the relaxation time changes with energy, and not on its length. The second set of values has scattering in proportion to the density of states, which in doped crystals missed measurements by more, nearly always falling short, and sometimes had the wrong sign.", "The highest power factor is sought among the dopings of 10¹⁷ to 10²¹ per cm³ that give the coefficient the carriers' own sign, and leave the Fermi level within 0.5 eV of the gap.", "Doping only moves the Fermi level in the static crystal's bands, which is crude at 10²¹ per cm³. Phonon drag and polarons are left out, and whether the crystal can be so doped or so heated isn't calculated.", "The remaining notes are on the crystal's structure and ground state.", "The gap in r²SCAN is typically 20 to 30% too narrow, by our tests."], "caution": "Some of these results are doubtful; see the notes after them.", "structure": {"origin_choice": 2, "cell": {"a": 5.327, "c": 11.164}, "sites": [["Y", "4a", 0, 0.25, 0.125], ["Bi", "4b", 0, 0.25, 0.625], ["O", "16f", 0.1994, 0.0063, 0.2799]], "relaxed_in": "r²SCAN", "starting_structure": "a calculated one from the Alexandria database"}, "values": {"net_doping_per_cm3": [1e+18, 1e+19, 1e+20, 1e+21], "seebeck_coefficient_microvolt_per_K": {"300 K": [-373, -186, -58, null], "600 K": [-467, -273, -109, null], "900 K": [-524, -328, -152, null]}, "seebeck_coefficient_with_scattering_by_density_of_states_microvolt_per_K": {"300 K": [-319, -139, -27, null], "600 K": [-409, -216, -60, null], "900 K": [-461, -266, -92, null]}, "seebeck_coefficient_by_axis_microvolt_per_K": {"a": {"300 K": [-374, -187, -58, null], "600 K": [-468, -274, -110, null], "900 K": [-526, -330, -154, null]}, "c": {"300 K": [-372, -185, -56, null], "600 K": [-464, -270, -106, null], "900 K": [-520, -324, -146, null]}}, "conductivity_over_relaxation_time_1e18_per_ohm_m_s": {"300 K": [0.068, 0.66, 5.7, null], "600 K": [0.062, 0.61, 5.4, null], "900 K": [0.056, 0.56, 5.0, null]}, "conductivity_over_relaxation_time_by_axis_1e18_per_ohm_m_s": {"a": {"300 K": [0.071, 0.7, 6.0, null], "600 K": [0.066, 0.65, 5.8, null], "900 K": [0.06, 0.59, 5.4, null]}, "c": {"300 K": [0.061, 0.6, 5.0, null], "600 K": [0.055, 0.54, 4.7, null], "900 K": [0.049, 0.48, 4.3, null]}}, "undoped_seebeck_coefficient_microvolt_per_K": {"900 K": -673}, "undoped_seebeck_coefficient_with_scattering_by_density_of_states_microvolt_per_K": {"900 K": -745}, "undoped_seebeck_coefficient_by_axis_microvolt_per_K": {"a": {"900 K": -706}, "c": {"900 K": -598}}, "undoped_conductivity_over_relaxation_time_1e18_per_ohm_m_s": {"900 K": 0.0022}, "undoped_conductivity_over_relaxation_time_by_axis_1e18_per_ohm_m_s": {"a": {"900 K": 0.0023}, "c": {"900 K": 0.002}}, "undoped_carriers_of_each_sign_per_cm3": {"900 K": 3.7e+16}, "fermi_level_above_the_conduction_band_bottom_eV": {"300 K": [-0.05, 0.03, 0.18, null], "600 K": [-0.15, -0.02, 0.16, null], "900 K": [-0.28, -0.1, 0.13, null]}, "conductivity_mass_in_electron_masses": {"300 K": [0.41, 0.42, 0.5, null], "600 K": [0.45, 0.46, 0.52, null], "900 K": [0.5, 0.51, 0.56, null]}, "seebeck_mass_in_electron_masses": {"300 K": [0.39, 0.4, 0.42, null], "600 K": [0.41, 0.41, 0.43, null], "900 K": [0.42, 0.43, 0.45, null]}, "highest_power_factor_over_relaxation_time_1e10_W_per_m_K2_s": {"300 K": 2.5, "600 K": 6.6, "900 K": 12}, "doping_at_that_power_factor_per_cm3": {"300 K": 2e+19, "600 K": 6e+19, "900 K": 1e+20}, "seebeck_coefficient_at_that_power_factor_microvolt_per_K": {"300 K": -135, "600 K": -139, "900 K": -142}, "gap_of_these_bands_eV": 1.46}, "ground_state": {"method": "r²SCAN", "program": "dft", "energy_above_hull_meV_per_atom": 8, "magnetic_order": "none"}, "notes_on_the_results": {"notes": ["The bands have a gap of 1.46 eV, against a gap of 1.43 eV without spin–orbit coupling.", "Within 0.3 eV of their bottom, the conduction bands have minima at Γ (one valley).", "The undoped values hang on the gap, and the coefficient above all on the assumption that electrons and holes have the same relaxation time. At 900 K they hold only for a perfect crystal, since a real one's defects can outnumber so few carriers. At 900 K the coefficient can be tens of μV/K off, since the sums count no state over 18 kT from the Fermi level. At 300 and 600 K the gap is too wide for the sums to give them.", "A null Seebeck coefficient at one doping is where the Fermi level would lie over 0.5 eV beyond the gap, which wasn't calculated.", "The remaining notes are on the crystal's structure and ground state.", "The crystal lies 8 meV per atom above another structure of this formula, one built by analogy with a form of YTaO₄, in space group P2/c."]}, "run_times": {"this_property": ["r²SCAN+SOC single point with band energies, 3 runs (12 atoms, 75 k-points): from 7 s (bands at 18 k-points) to 37 s (bands at 144 k-points) on 16 vCPUs, summing to 52 s.", "BoltzTraP2, band interpolation and Boltzmann transport (12 atoms, 12 bands, 161 irreducible k-points): 7 s on 4 vCPUs (AMD EPYC).", "BoltzTraP2, band interpolation and search for valleys (12 atoms, 12 bands, 161 irreducible k-points): 4 s on 4 vCPUs (AMD EPYC).", "Together these used 15 vCPU-minutes."]}}